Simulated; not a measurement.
{"material": "amorphous SiO₂/largely crystalline HfO₂ with an oxide layer of Tl", "family": "dipole layers between amorphous silica and largely crystalline hafnia", "design": {"dopant": "Tl", "codopant": null, "share": 50}, "added_cations_1e14_per_cm2": {"Tl": 7.26}, "method": "Learned potentials made this structure. NEP89 quenched the two films, and PET-MAD relaxed them, and then, with every mass set to 25 u, melted the middle of the stack at 5000 K, held it at 3200 K for 4.5 ps, cooled it to 1400 K in 9 ps and then to 100 K, and relaxed it. r²SCAN at 500 eV (PAW, Γ point, dipole correction) then relaxed it for up to 12 steps, towards 0.12 eV/Å. Atoms tagged 0 stayed where the potentials put them, and those tagged 2 moved as one body. The undoped stacks' and crystalline oxides' values were calculated beforehand in the DFT code, with the same PAW files. A threshold shift is the vacuum step of a blank, which is the same stack with a layer of HfO₂, less this stack's.", "check_against_measurements": "This method missed its check: for six elements, differences between mean shifts were 0.32 V off, where 0.25 was allowed and predicting no change gives 0.44. That supports a large change's direction, and not its size. The other quantities are unchecked. No measured shift was compared for Tl.", "limits": "There is no silicon channel, gate metal or fixed charge, and the layer was put at the interface by hand. The potentials have no explicit long-range electrostatics. PET-MAD's energies favour large dipoles more than r²SCAN's do, so it probably exaggerates differences between layers. The slab's free faces can set its gap. The melt's height is fixed by an assumed volume for each oxide, which the added thickness mostly repeats.", "note": "This is one small glass. Its step scatters from glass to glass by 0.6 to 1.2 V, depending on the layer, so only the mean of many is a prediction. A state's shares are as the DFT code divides it among the atoms, and another division would give other shares.", "zero_of_the_shifts": "The blank only adds HfO₂ to HfO₂, which should shift nothing, yet its vacuum step lies 0.26 ± 0.05 V from that of the stack with no layer, for an unknown cause. So the zero of these shifts is unsure by about that much, and those from the blank were mostly more negative than the measured ones.", "threshold_shift_of_all_cells_V": {"mean": -1.111, "standard_error": 0.082, "cells": 122, "mean_from_the_stack_with_no_layer": -0.859}, "r2SCAN": {"vacuum_step_hafnia_less_silica_eV": -0.5, "slab_gap_eV": 2.781, "highest_filled_state_shares": {"O": 0.61, "Si": 0.02, "Hf": 0.02, "Tl": 0.35}, "lowest_empty_state_shares": {"O": 0.32, "Si": 0.01, "Hf": 0.05, "Tl": 0.62}, "threshold_shift_V": -0.645, "largest_force_left_eV_per_angstrom": 0.081, "dopants": {"Tl": {"effective_coordination_number": 2.69, "oxygen_bond_angstrom": 2.548, "share_of_its_oxygens_on_Si": 0.38, "share_of_its_oxygens_on_Hf": 0.62}}, "Si_O_Si_bridges": 46, "oxygens_on_one_Si": 4, "O_O_bonds": 0}, "structure_from_the_learned_potentials": {"cell_angstrom": [10.5, 10.5, 29.0], "elements": "O O O O O O O O O Si O O Si Si O Si Si Si O O O O O O O Si O O O O O Si O O O O O O O O O O Si Si Si O Si O O O Si O O O Si Si O O Si Si Si O Si O Si Si O O Si O Si Si O Hf O O Hf Hf Hf O O Hf Hf O O O O Hf O O O O Hf Hf Hf Hf Hf O O O O Hf Hf O O O Hf O Hf O O O Hf Hf O O Hf O O Hf O Hf O O O Hf Hf O O O O O O Hf O O O O O O O O O O Tl Tl Tl Tl O Tl Tl O Tl Tl O O", "tags": "011011101101010001010010001001110010000111001101111111010001000001001111211122121221111211221111112221122222122211212222221212211111221222121111111111111111", "positions_angstrom": [[2.528, 2.356, 7.737], [4.272, 10.242, 8.992], [9.537, 0.427, 10.656], [9.384, 2.866, 5.464], [2.666, 10.215, 10.817], [0.322, 4.245, 11.942], [9.787, 9.268, 12.66], [5.701, 1.542, 8.122], [3.852, 2.169, 9.901], [2.718, 6.842, 9.701], [9.777, 0.232, 5.733], [1.547, 5.834, 10.272], [1.121, 2.605, 8.511], [9.994, 0.367, 12.268], [4.651, 5.591, 5.194], [5.046, 5.304, 8.348], [5.757, 1.38, 6.509], [8.762, 9.929, 9.613], [10.267, 6.33, 7.549], [2.848, 6.405, 13.371], [6.161, 8.542, 7.851], [0.676, 4.146, 8.354], [3.832, 1.04, 12.642], [8.3, 8.687, 6.182], [2.06, 7.514, 8.335], [2.782, 2.344, 6.118], [2.727, 9.13, 13.196], [6.246, 7.569, 5.408], [6.214, 5.723, 7.316], [6.13, 10.225, 12.473], [8.842, 8.453, 10.291], [0.101, 5.526, 11.035], [2.756, 3.814, 5.43], [6.211, 10.37, 6.035], [6.022, 1.886, 10.935], [10.495, 1.789, 7.669], [9.468, 9.701, 8.188], [2.093, 6.323, 6.025], [4.251, 1.66, 5.896], [4.961, 7.84, 12.798], [1.523, 1.55, 9.696], [7.194, 10.345, 9.377], [6.706, 8.83, 6.354], [8.045, 3.649, 6.05], [3.326, 7.704, 12.598], [1.092, 0.683, 12.627], [3.29, 5.213, 6.013], [7.522, 7.93, 12.441], [9.101, 1.35, 13.127], [4.263, 6.297, 9.402], [2.557, 0.027, 12.384], [5.629, 4.001, 9.191], [5.745, 8.561, 10.454], [9.972, 6.756, 11.929], [1.117, 7.121, 7.063], [5.485, 1.241, 12.416], [1.428, 1.684, 5.469], [7.371, 4.934, 5.222], [9.78, 4.975, 8.316], [3.056, 0.778, 9.689], [6.162, 5.963, 5.711], [6.855, 2.518, 6.074], [9.676, 9.382, 6.617], [8.59, 4.231, 7.49], [10.389, 1.69, 6.037], [5.778, 9.501, 9.137], [3.717, 4.89, 7.543], [0.492, 8.458, 6.372], [6.113, 8.66, 12.024], [9.442, 5.283, 9.861], [5.398, 2.416, 9.5], [9.047, 8.076, 11.844], [3.551, 9.122, 23.806], [3.601, 4.301, 18.204], [0.032, 2.825, 19.979], [5.103, 8.31, 18.103], [1.802, 2.721, 23.376], [1.802, 7.97, 23.373], [0.014, 4.249, 18.567], [7.054, 6.681, 23.742], [8.784, 3.082, 18.106], [3.551, 5.306, 22.275], [5.302, 7.969, 23.374], [1.824, 8.338, 18.106], [7.065, 2.845, 19.99], [1.604, 3.036, 17.99], [7.056, 5.566, 20.134], [0.055, 0.057, 22.275], [0.081, 8.074, 19.989], [5.997, 2.178, 13.588], [0.05, 3.872, 23.799], [5.3, 9.437, 21.986], [1.791, 1.73, 19.631], [5.327, 1.695, 19.614], [5.275, 6.923, 19.639], [0.094, 9.507, 18.578], [7.074, 4.26, 18.568], [7.071, 8.051, 19.671], [0.053, 6.682, 23.742], [3.553, 1.432, 23.748], [1.802, 4.186, 21.984], [7.036, 9.525, 18.227], [3.52, 9.532, 18.622], [8.804, 9.44, 21.982], [1.804, 1.459, 21.794], [8.805, 6.711, 21.788], [8.802, 2.719, 23.369], [0.053, 9.124, 23.8], [8.769, 1.645, 19.65], [7.049, 3.87, 23.795], [5.298, 1.458, 21.788], [7.053, 1.43, 23.739], [8.823, 6.955, 19.621], [1.83, 6.906, 19.664], [5.302, 6.708, 21.79], [3.539, 2.81, 19.67], [5.3, 2.72, 23.369], [8.801, 4.189, 21.981], [8.807, 1.461, 21.786], [0.051, 5.305, 22.274], [1.804, 6.708, 21.79], [7.052, 0.054, 22.273], [0.068, 0.307, 20.132], [3.552, 3.873, 23.802], [1.817, 0.316, 18.15], [7.051, 5.306, 22.274], [3.552, 0.055, 22.279], [0.033, 5.551, 20.132], [3.526, 8.096, 20.03], [9.033, 8.277, 18.01], [5.233, 0.281, 18.161], [3.53, 0.336, 20.158], [1.805, 9.434, 21.982], [8.803, 7.972, 23.37], [7.049, 0.328, 20.062], [3.552, 6.681, 23.746], [0.052, 1.431, 23.746], [5.299, 4.187, 21.979], [3.575, 5.567, 20.038], [7.052, 9.122, 23.799], [3.427, 4.21, 16.206], [1.741, 5.526, 18.185], [8.802, 5.555, 18.138], [8.856, 0.255, 18.167], [8.279, 3.446, 12.256], [5.307, 4.411, 14.674], [2.642, 3.976, 12.302], [5.106, 7.772, 15.705], [2.981, 7.735, 11.01], [1.623, 5.951, 15.401], [7.725, 1.172, 15.223], [5.456, 3.084, 18.042], [8.713, 7.599, 15.632], [2.262, 2.081, 15.762], [7.026, 9.133, 16.276], [5.378, 5.575, 18.112]]}, "structure_after_r2SCAN": {"cell_angstrom": [10.5, 10.5, 29.0], "elements": "O O O O O O O O O Si O O Si Si O Si Si Si O O O O O O O Si O O O O O Si O O O O O O O O O O Si Si Si O Si O O O Si O O O Si Si O O Si Si Si O Si O Si Si O O Si O Si Si O Hf O O Hf Hf Hf O O Hf Hf O O O O Hf O O O O Hf Hf Hf Hf Hf O O O O Hf Hf O O O Hf O Hf O O O Hf Hf O O Hf O O Hf O Hf O O O Hf Hf O O O O O O Hf O O O O O O O O O O Tl Tl Tl Tl O Tl Tl O Tl Tl O O", "tags": "011011101101010001010010001001110010000111001101111111010001000001001111211122121221111211221111112221122222122211212222221212211111221222121111111111111111", "positions_angstrom": [[2.528, 2.356, 7.737], [4.265, 10.249, 8.971], [9.522, 0.435, 10.624], [9.384, 2.866, 5.464], [2.664, 10.22, 10.799], [0.338, 4.266, 11.97], [9.751, 9.285, 12.63], [5.701, 1.542, 8.122], [3.858, 2.175, 9.889], [2.71, 6.843, 9.704], [9.777, 0.232, 5.733], [1.53, 5.845, 10.267], [1.121, 2.605, 8.511], [9.973, 0.378, 12.234], [4.651, 5.591, 5.194], [5.046, 5.304, 8.348], [5.757, 1.38, 6.509], [8.746, 9.924, 9.604], [10.267, 6.33, 7.549], [2.749, 6.449, 13.344], [6.161, 8.542, 7.851], [0.676, 4.146, 8.354], [3.812, 1.07, 12.606], [8.3, 8.687, 6.182], [2.06, 7.514, 8.335], [2.782, 2.344, 6.118], [2.705, 9.166, 13.182], [6.246, 7.569, 5.408], [6.214, 5.723, 7.316], [6.094, 10.226, 12.442], [8.814, 8.449, 10.275], [0.092, 5.527, 11.044], [2.756, 3.814, 5.43], [6.211, 10.37, 6.035], [6.027, 1.903, 10.934], [10.495, 1.789, 7.669], [9.468, 9.701, 8.188], [2.093, 6.323, 6.025], [4.251, 1.66, 5.896], [4.914, 7.841, 12.776], [1.525, 1.563, 9.698], [7.182, 10.35, 9.363], [6.706, 8.83, 6.354], [8.045, 3.649, 6.05], [3.276, 7.732, 12.588], [1.068, 0.693, 12.584], [3.29, 5.213, 6.013], [7.488, 7.934, 12.421], [9.085, 1.366, 13.093], [4.255, 6.294, 9.402], [2.54, 0.054, 12.362], [5.631, 4.003, 9.181], [5.727, 8.559, 10.438], [9.946, 6.764, 11.918], [1.117, 7.121, 7.063], [5.47, 1.249, 12.402], [1.428, 1.684, 5.469], [7.371, 4.934, 5.222], [9.78, 4.975, 8.316], [3.058, 0.788, 9.683], [6.162, 5.963, 5.711], [6.855, 2.518, 6.074], [9.676, 9.382, 6.617], [8.59, 4.231, 7.49], [10.389, 1.69, 6.037], [5.767, 9.505, 9.131], [3.717, 4.89, 7.543], [0.492, 8.458, 6.372], [6.075, 8.658, 12.012], [9.44, 5.259, 9.863], [5.406, 2.42, 9.5], [9.015, 8.079, 11.831], [3.383, 9.188, 23.635], [3.415, 4.341, 18.065], [-0.138, 2.888, 19.821], [4.92, 8.34, 17.934], [1.634, 2.787, 23.205], [1.635, 8.036, 23.202], [-0.16, 4.287, 18.402], [6.886, 6.747, 23.571], [8.619, 3.114, 17.945], [3.383, 5.372, 22.104], [5.134, 8.035, 23.203], [1.658, 8.378, 17.952], [6.896, 2.897, 19.829], [1.42, 3.071, 17.824], [6.89, 5.623, 19.964], [-0.112, 0.122, 22.104], [-0.082, 8.14, 19.845], [5.979, 2.158, 13.589], [-0.118, 3.938, 23.628], [5.133, 9.502, 21.815], [1.615, 1.772, 19.468], [5.164, 1.733, 19.441], [5.105, 6.972, 19.48], [-0.067, 9.541, 18.42], [6.91, 4.301, 18.414], [6.909, 8.097, 19.481], [-0.115, 6.748, 23.571], [3.386, 1.498, 23.577], [1.635, 4.251, 21.813], [6.856, 9.562, 18.054], [3.351, 9.568, 18.46], [8.636, 9.506, 21.811], [1.636, 1.525, 21.623], [8.638, 6.777, 21.617], [8.634, 2.785, 23.198], [-0.115, 9.189, 23.629], [8.6, 1.688, 19.484], [6.881, 3.936, 23.624], [5.131, 1.523, 21.617], [6.885, 1.496, 23.568], [8.665, 7.003, 19.455], [1.664, 6.96, 19.496], [5.134, 6.774, 21.619], [3.37, 2.861, 19.492], [5.132, 2.786, 23.198], [8.634, 4.254, 21.81], [8.64, 1.526, 21.615], [-0.116, 5.371, 22.103], [1.637, 6.773, 21.62], [6.884, 0.12, 22.102], [-0.095, 0.371, 19.954], [3.384, 3.939, 23.63], [1.656, 0.365, 17.978], [6.883, 5.371, 22.103], [3.384, 0.121, 22.108], [-0.13, 5.612, 19.947], [3.357, 8.154, 19.876], [8.906, 8.294, 17.839], [5.076, 0.319, 17.988], [3.367, 0.394, 19.981], [1.637, 9.5, 21.811], [8.636, 8.038, 23.199], [6.876, 0.382, 19.892], [3.384, 6.746, 23.575], [-0.115, 1.497, 23.574], [5.132, 4.253, 21.808], [3.405, 5.623, 19.875], [6.885, 9.187, 23.628], [3.291, 4.158, 16.051], [1.597, 5.566, 18.013], [8.621, 5.596, 17.967], [8.68, 0.281, 18.013], [8.294, 3.532, 12.447], [5.497, 4.115, 15.126], [2.718, 4.017, 12.294], [5.063, 7.523, 15.628], [2.958, 7.758, 10.993], [1.419, 5.716, 15.194], [7.694, 1.042, 15.173], [5.301, 3.115, 17.862], [8.524, 7.42, 15.587], [2.056, 1.989, 15.685], [6.883, 9.106, 16.124], [5.197, 5.61, 17.956]]}, "run_times": ["melt and quench of 2 cells with the learned potential PET-MAD, 64 runs (156 atoms): 1,839 to 5,260 s each on 4 vCPUs (AMD EPYC, Intel Xeon).", "r²SCAN relaxation, 122 runs (156 atoms): 89 to 1,435 s each on 16 vCPUs (AMD EPYC, Intel Xeon).", "HSE06 single point, 4 runs (156 atoms): 441 to 870 s each on 16 vCPUs (AMD EPYC, Intel Xeon)."]}